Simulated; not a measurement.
{"formula": "Pb2V2O5(SeO3)2", "space_group": "P-1", "property": "the gap's shift by zero-point motion and by warming, and its slope", "method": {"name": "the gap with temperature, starting from the crystal as relaxed in r²SCAN", "program": "VASP 6.6.1; our DFT code; the learned potential PET-OMAD; the learned potential PET-MAD", "settings": {"functional": "r2SCAN"}, "run_in": "r²SCAN", "in_general": "Second-order perturbation theory (Allen, Heine and Cardona, non-adiabatic) shifts the ground state's band edges by PBEsol's or r²SCAN's harmonic phonons, corrected for long polar waves. Thermal expansion comes from a learned potential, which relaxes the crystal itself, and its effect from the ground state's method. Anharmonicity, spin–orbit coupling and excitons are omitted. PBE's zero-point shifts mostly lie within 25% of measured ones (Miglio and others, 2020), and slopes are usually too gentle. A run that names no functional takes r²SCAN where the tool allows that for the crystal, and otherwise PBEsol. In our tests on 15 crystals, r²SCAN's zero-point shifts were 40% over measured ones at the median. PBEsol's shifts are ABINIT's or Quantum ESPRESSO 7.5's, with our own pseudopotentials. r²SCAN's are VASP's, from displaced supercells. Our scripts join the sums and work out α, the expansion, supercells' force constants and, outside ABINIT, the longest waves."}, "structure": {"cell": {"a": 6.864, "b": 7.191, "c": 9.865, "alpha": 96.62, "beta": 93.55, "gamma": 95.54}, "sites": [["Pb", "2i", 0.1308, 0.4494, 0.2516], ["Pb", "2i", 0.1761, 0.1435, 0.8937], ["V", "2i", 0.333, 0.9433, 0.2474], ["V", "2i", 0.3403, 0.8387, 0.5507], ["Se", "2i", 0.3347, 0.661, 0.9525], ["Se", "2i", 0.3407, 0.4032, 0.5993], ["O", "2i", 0.119, 0.75, 0.9224], ["O", "2i", 0.1204, 0.7327, 0.532], ["O", "2i", 0.1345, 0.7827, 0.2253], ["O", "2i", 0.23, 0.3945, 0.7458], ["O", "2i", 0.2575, 0.1216, 0.1764], ["O", "2i", 0.2659, 0.471, 0.0364], ["O", "2i", 0.3328, 0.0226, 0.4328], ["O", "2i", 0.3666, 0.9745, 0.7078], ["O", "2i", 0.4472, 0.7008, 0.3709], ["O", "2i", 0.4512, 0.819, 0.0893], ["O", "2i", 0.4609, 0.6306, 0.6261]], "relaxed_in": "r²SCAN", "starting_structure": "a measured one from the Crystallography Open Database"}, "values": {"zero-point_shift_of_the_gap_with_r²SCAN's_phonons_in_meV": null, "shift_of_the_gap_at_300_K_from_the_static_crystal's_with_r²SCAN's_phonons_in_meV": null, "change_of_the_gap_with_temperature_near_300_K_with_r²SCAN's_phonons_in_meV/K": null, "change_of_the_gap_with_temperature_near_300_K_at_a_fixed_lattice_with_r²SCAN's_phonons_in_meV/K": null, "zero-point_shift_of_the_gap_at_a_fixed_lattice_with_r²SCAN's_phonons_in_meV": null, "shift_of_the_gap_at_300_K_at_a_fixed_lattice_with_r²SCAN's_phonons_in_meV": null, "band_gap_at_300_K_with_r²SCAN's_phonons_in_eV": null, "Fröhlich_coupling_α_of_the_more_strongly_coupled_carrier_with_r²SCAN's_phonons": null}, "notes_on_the_results": {"notes": ["The gap with temperature, by the non-adiabatic theory of Allen, Heine and Cardona in VASP, with r²SCAN's electrons and harmonic phonons in the ground state's own cell: no result. Its electrons didn't reach self-consistency in r²SCAN."]}, "run_times": {"this_calculation": ["Our DFT code, r²SCAN single point, 5 runs (34 atoms): from 11 s (36 k-points) to 47 s (96 k-points) on 16 vCPUs, summing to 2.5 min.", "Our DFT code, r²SCAN DFPT permittivity and Born charges with their ground state (34 atoms, 36 k-points, further k-points of its own for the field's response): 26 s on 16 vCPUs (AMD EPYC).", "The learned potential PET-OMAD, relaxation, and quasi-harmonic phonons in supercells (34-atom unit cell): 9.5 min on 16 vCPUs (Intel Xeon).", "Our DFT code, r²SCAN single point with band energies, 4 runs (34 atoms, 24 k-points, bands at 41 k-points): 12 to 32 s each on 16 vCPUs, summing to 90 s.", "The learned potential PET-MAD, relaxation, and quasi-harmonic phonons in supercells (34-atom unit cell): 12 min on 16 vCPUs (Intel Xeon)."]}}